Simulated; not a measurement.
{"formula": "SnTe", "space_group": "Pnma", "property": "point defect", "of": {"defect": "Sn vacancy"}, "method": {"name": "HSE06 supercell at one k-point, with the atoms held where r²SCAN+rVV10 left them after a search in PBEsol, and corrected for its size", "program": "VASP 6.6.1, with our DFT code for the band gap and the permittivities, and pydefect 0.10.1 for the correction", "known_error": "This sort of defect wasn't checked systematically, but donors' levels deeper than 0.1 eV were 0.3 eV from measured ones on average, and anion vacancies' 0.5 eV."}, "notes": ["Charges from +2 to −2 were calculated, in a supercell of 48 atoms whose images lie 9.5 Å apart. There, at one mean-value k-point, away from Γ, VASP relaxed 36 defect structures with PBEsol, and then, with r²SCAN+rVV10, the best at each charge that the defect held. A relaxation stops, often at its first step in the second functional, once it is predicted to gain under 4 meV more in the first or 8 meV in the second, and that gain is counted. One that runs out of steps may have up to 50 meV left. The size correction (after Kumagai and Oba) uses a static permittivity of 26 to 54 by axis.", "At a charge of 0 or above, the vacancy's holes can bond the anions around it in many ways. So further starting structures brought those anions together, or moved one towards the empty site. The most promising new structures, if any, were also relaxed in r²SCAN+rVV10, and count where it finds them clearly lower. A still lower one isn't ruled out.", "Only the nearest neighbours are listed, so longer bonds may be left out."], "caution": "Some of these results are doubtful; see the notes after them.", "values": {"host_band_gap_eV": 0.47, "stable_charges": null, "transition_levels": [{"charges": "0/-2", "above_valence_band_eV": null, "below_conduction_band_eV": null}]}, "structure": {"cell": {"a": 12.256, "b": 4.429, "c": 4.748}, "sites": [["Sn", "4c", 0.12, 0.25, 0.0922], ["Te", "4c", 0.358, 0.25, 0.0112]], "relaxed_in": "r²SCAN+rVV10", "starting_structure": "a calculated one from the Open Quantum Materials Database"}, "ground_state": {"method": "r²SCAN+rVV10", "program": "our DFT code", "energy_above_hull_meV_per_atom": 13, "magnetic_order": "none"}, "notes_on_the_results": {"notes": ["VASP then ran HSE06 on four of the defect's structures and on the perfect cell, with the atoms held. Those are the states that were stable in r²SCAN or might become so, and the hybrid hasn't tested any other charge. The valence-band top is the perfect cell's highest level, moved by r²SCAN's step from its k-point to the true top, and the gap of 0.5 eV is HSE06's by our DFT code. These values leave out spin–orbit coupling, which narrows the ground state's gap by 0.08 eV.", "A carrier that is widely spread in r²SCAN isn't shown to be localised in the hybrid. In so small a cell its exchange with itself and the size correction then make its level too deep, so that isn't settled. In our tests such acceptors came out 0.15 to 0.35 eV deeper than measured.", "As the Fermi level rises through the gap, the defect's charge seems to go from 0 to −2. (0/−2) isn't settled, and came out 0.02 eV above the valence-band top and 0.45 eV below the conduction-band bottom. It takes more than one electron at once, but there the charge −1 lies 0.01 eV higher by a hydrogen-like estimate, so near that a negative U isn't shown. No positive state was found to be stable in the gap (though the crossing (+2/0) lies only 0.10 eV inside the valence band).", "Counting from the valence-band top, the study from r²SCAN+rVV10's energies, in the same gap, has (0/−1) shallow, under 0.01 eV from the valence-band top by a hydrogen-like model; (−1/−2) shallow, about 0.01 eV from the valence-band top by a hydrogen-like model.", "At a charge of −2, its 5 nearest Te (at first 2.94 to 3.55 Å away) move by under 0.05 Å on average. At a charge of 0, one Te atom nearby moves 1.0 Å towards the site, and then has 1 Te at 2.85 Å and 2 Sn at 2.97 to 3.13 Å.", "In HSE06 some of the charge is in a band at a charge of −1, so that state is left out.", "The remaining notes are on the crystal's structure and ground state.", "The crystal lies 13 meV per atom above another structure of this formula, a measured one (COD 4031692) in space group Fm-3m.", "In r²SCAN+rVV10, a gap as narrow as this crystal's is often half the real one, or less."]}, "run_times": {"this_property": ["Our DFT code, r²SCAN single point, 2 runs (8 atoms): 8 s (40 k-points) and 15 s (168 k-points) on 4 vCPUs (AMD EPYC).", "Our DFT code, r²SCAN single point with band energies (8 atoms, 100 k-points, bands at 121 k-points): 8 s on 16 vCPUs (AMD EPYC).", "Our DFT code, r²SCAN single point with band energies, 4 runs (8 atoms): from 10 s (72 k-points, bands at 4 k-points) to 14 s (100 k-points, bands at 10 k-points) on 4 vCPUs, summing to 48 s.", "Our DFT code, HSE06 single point with band energies (8 atoms, 72 k-points, bands at 8 k-points): 3.0 min on 16 vCPUs (AMD EPYC).", "Our DFT code, r²SCAN DFPT Γ-point phonons, permittivity and Born charges with their ground state (8 atoms, 168 k-points, further k-points of its own for the field's response): 1.7 min on 16 vCPUs (AMD EPYC).", "pydefect, finite-size charge corrections, 25 runs: 2 to 4 s each on 4 vCPUs (Intel Xeon), summing to 60 s.", "Its runs, timed or not, include those on the perfect crystal, and the semilocal search for the defect's structures."]}}